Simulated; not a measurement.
{"formula": "SrMnAs2", "space_group": "P4/nmm", "property": "electric field gradients and quadrupole couplings", "method": {"name": "r²SCAN", "program": "dft", "known_error": "In our tests on 74 crystals, none a known magnet or with a U, 83 quadrupole couplings lay typically 10% from the measured ones, but small ones can be far off, and in four salts with nearly degenerate d orbitals Fe's Mössbauer splittings were mostly 1.6 to 3 times too large."}, "notes": ["The gradients are for atoms at rest. Vzz is the tensor's principal value of largest size. A coupling is the size of eQVzz/h, for the isotope's tabulated quadrupole moment Q (Stone, IAEA, INDC(NDS)-0833, 2021). A site's number counts its element's sites in the structure's order.", "The gradients are those of the magnetic state, whose order, uneven filling of the orbitals or slight distortion can give a site a gradient or an asymmetry that the structure's symmetry forbids. Where it makes a site's atoms differ, the largest is given. An NQR line leaves out the hyperfine field of that order, which would split it.", "The remaining notes are on the crystal's structure and ground state.", "r²SCAN can give a metal moments that are too large, or that the real one lacks, and can choose the wrong order."], "caution": "Some of these results are doubtful; see the notes after them.", "structure": {"origin_choice": 2, "cell": {"a": 4.062, "c": 11.234}, "sites": [["Sr", "2c", 0.25, 0.25, 0.2795], ["Mn", "2a", 0.75, 0.25, 0], ["As", "2b", 0.75, 0.25, 0.5], ["As", "2c", 0.25, 0.25, 0.8637]], "relaxed_in": "r²SCAN", "starting_structure": "a calculated one from the Alexandria database"}, "values": {"sites": {"Sr": {"Vzz_1e21_V_per_m2": -2.08, "asymmetry": 0.0, "isotope": "87Sr", "quadrupole_coupling_size_MHz": 15.3, "highest_NQR_line_MHz": 2.55}, "Mn": {"Vzz_1e21_V_per_m2": 1.71, "asymmetry": 0.0, "isotope": "55Mn", "quadrupole_coupling_size_MHz": 13.6, "highest_NQR_line_MHz": 4.09}, "As1": {"Vzz_1e21_V_per_m2": -36.8, "asymmetry": 0.0, "Vzz_axis": "along c", "isotope": "75As", "quadrupole_coupling_size_MHz": 277, "highest_NQR_line_MHz": 138}, "As2": {"Vzz_1e21_V_per_m2": -1.74, "asymmetry": 0.0, "Vzz_axis": "along c", "isotope": "75As", "quadrupole_coupling_size_MHz": 13.1, "highest_NQR_line_MHz": 6.56}}}, "ground_state": {"method": "r²SCAN", "program": "dft", "energy_above_hull_meV_per_atom": 35, "magnetic_order": "antiferromagnetic"}, "notes_on_the_results": {"notes": ["By Löwdin's projections, As1's p orbital along the axis of Vzz holds 1.51 electrons, and the two across it 0.97 each on average; As2's p orbital along the axis of Vzz holds 1.44 electrons, and the two across it 1.41 each on average. These counts move charge from anions to cations, so they compare only between sites with like neighbours, and to about 0.03 electron. In our tests such counts followed large changes of a gradient, but not always those of about 10%.", "At Sr and Mn, a coarser mesh of k-points may change the gradient by up to a quarter, or by 0.04 × 10²¹ V/m² where it is small.", "The remaining notes are on the crystal's structure and ground state.", "The crystal lies 35 meV per atom above another structure of this formula, one from our own calculations in space group Imm2."]}, "run_times": {"this_property": ["r²SCAN single point with electric field gradients, 2 runs (8 atoms, spin-polarised): 38 s (968 k-points) and 61 s (2,000 k-points) on 16 vCPUs (AMD EPYC).", "r²SCAN single point (8 atoms, 432 k-points, spin-polarised): 8.6 min on 4 vCPUs (AMD EPYC).", "Together these used 61 vCPU-minutes."]}}